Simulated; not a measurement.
{"material": "In₀.₅Ga₀.₅As₀.₇₅P₀.₂₅/Zn₀.₁₂₅Cd₀.₈₇₅S on MgS₀.₆₂₅Se₀.₃₇₅(110)", "family": "junctions between semiconductors of different families", "design": {"substrate": "MgS0.625Se0.375", "face": "110", "first": "In0.5Ga0.5As0.75P0.25", "second": "Zn0.125Cd0.875S"}, "junction": "In₀.₅Ga₀.₅As₀.₇₅P₀.₂₅/Zn₀.₁₂₅Cd₀.₈₇₅S on MgS₀.₆₂₅Se₀.₃₇₅(110)", "substrate": "MgS0.625Se0.375", "face": "110", "method": "VASP. Each layer is strained to the substrate's lattice and relaxed in r²SCAN+rVV10. Its band edges are HSE06's, plus the shift that spin–orbit coupling gives the valence edge in r²SCAN. A superlattice of the two, relaxed in r²SCAN, lines them up. An alloy's conduction edge is the centre of its lowest unfolded valley. Its valence edge comes from the centre of its cell's three top levels, split again by the standard three-band formula, with its parents' calculated splitting under this strain and the cell's own strength of spin–orbit coupling.", "check_against_measurements": {"summary": "Against 14 measured junctions between families, the barrier for holes missed by 0.38 eV on average and by up to 0.75. Ten have germanium or its tin alloy as one side, six of them from one laboratory, and all ten steps came out too large in size. Only two join a III–V to a II–VI, and both came out about 0.2 eV too small. The other two, with silicon and copper chloride, came out 0.6 eV too small, and silicon-rich layers were left out of these rules after that was seen. Ten were measured on (001), where the offset depends on the interface's make-up, and all were calculated on (110). Barriers for electrons missed by 0.34 on average, their changes were no better than predicting none, and the gaps weren't scored.", "properties": {"barrier for holes": {"bar": "missed, with values 0.38 eV off on average against a bar of 0.34, though its error in a change is 0.17 where predicting no change has 0.49", "least_change_taken_as_resolved": "0.65 eV"}}, "failed": {"barrier for electrons": "an error in a change of 0.34 eV, against a bar of 0.17 and 0.33 for predicting no change"}}, "limits": "The atoms are at rest and the interfaces abrupt. Each layer is taken as coherent and uniform, whether or not it could be grown so. This method's gaps are mostly too small, by up to about 0.3 eV in cubic III–V compounds, 0.5 in cubic II–VI ones and 0.9 in ZnO, so it can close a narrow gap that is really open. Real interfaces between families mix and dope each other, which is left out. Against the centre of the top levels in cells of 256 atoms, in r²SCAN without spin–orbit coupling, an alloy's valence edge was mostly within 0.04 eV, but up to 0.12 too low in alloys of very unlike anions, whose highest, partly localised level lay up to 0.18 above it. The small cell also mixes the valleys, so the conduction edge can lie 0.3 eV above the cell's lowest level, and is then uncertain by about 0.1.", "definition": "A barrier is the step in energy that a carrier meets in passing from the first layer into the second, as the mean of the superlattice's two interfaces. For electrons it is the second layer's conduction edge less the first's, and for holes the first layer's valence edge less the second's.", "barriers_eV": {"HSE06": {"electrons": -0.193, "holes": 1.309}, "HSE06 with spin–orbit coupling": {"electrons": -0.193, "holes": 1.38}}, "alignment_as_calculated": "of type II, with electrons in the second layer and holes in the first, whose edges lie 0.81 eV apart, though its smaller barrier is near enough to zero for the method's error to change the type", "first_layer": {"material": "In0.5Ga0.5As0.75P0.25", "cell": "one special quasirandom structure of 32 atoms", "unstrained_a_by_Vegards_law_A": 5.816, "mean_strain_in_plane_percent": -1.05, "strain_along_growth_axis_percent": 0.63, "mean_tensile_stress_in_plane_GPa": -1.4, "mean_bond_lengths_A": {"Ga–As": 2.45, "Ga–P": 2.382, "In–As": 2.601, "In–P": 2.542}, "band_gap_eV": {"HSE06": 1.085, "HSE06 with spin–orbit coupling": 1.005}, "HSE06_valleys_above_conduction_edge_eV": {"Γ": [0.0], "L": [0.7, 0.72, 0.55, 0.56], "X": [0.97, 0.97, 0.78], "Δ": [1.01, 1.01, 0.81]}, "splitting_of_top_two_valence_bands_from_its_parents_under_this_strain_eV": 0.071, "small_cells_own_highest_level_above_the_valence_edge_eV": 0.014, "structure_before_relaxing": {"cell_A": [[8.139, 0.0, 0.0], [0.0, 11.51, 0.0], [0.0, 0.0, 8.277]], "symbols": ["In", "As", "In", "As", "In", "P", "Ga", "As", "In", "As", "In", "As", "Ga", "P", "In", "As", "In", "As", "Ga", "As", "Ga", "As", "Ga", "As", "Ga", "As", "In", "P", "Ga", "P", "Ga", "As"], "positions_A": [[0.0, 0.0, 1.035], [0.0, 1.439, 3.104], [2.035, 2.878, 3.104], [2.035, 4.316, 1.035], [0.0, 0.0, 5.173], [0.0, 1.439, 7.243], [2.035, 2.878, 7.243], [2.035, 4.316, 5.173], [0.0, 5.755, 1.035], [0.0, 7.194, 3.104], [2.035, 8.632, 3.104], [2.035, 10.071, 1.035], [0.0, 5.755, 5.173], [0.0, 7.194, 7.243], [2.035, 8.632, 7.243], [2.035, 10.071, 5.173], [4.069, 0.0, 1.035], [4.069, 1.439, 3.104], [6.104, 2.878, 3.104], [6.104, 4.316, 1.035], [4.069, 0.0, 5.173], [4.069, 1.439, 7.243], [6.104, 2.878, 7.243], [6.104, 4.316, 5.173], [4.069, 5.755, 1.035], [4.069, 7.194, 3.104], [6.104, 8.632, 3.104], [6.104, 10.071, 1.035], [4.069, 5.755, 5.173], [4.069, 7.194, 7.243], [6.104, 8.632, 7.243], [6.104, 10.071, 5.173]]}, "structure_after_relaxing": {"cell_A": [[8.139, 0.0, 0.0], [0.0, 11.51, 0.0], [0.0, 0.0, 8.277]], "symbols": ["In", "As", "In", "As", "In", "P", "Ga", "As", "In", "As", "In", "As", "Ga", "P", "In", "As", "In", "As", "Ga", "As", "Ga", "As", "Ga", "As", "Ga", "As", "In", "P", "Ga", "P", "Ga", "As"], "positions_A": [[-0.084, 0.046, 0.938], [-0.106, 1.527, 3.086], [2.07, 2.956, 3.136], [2.13, 4.326, 0.912], [-0.038, 0.091, 5.252], [-0.005, 1.648, 7.246], [2.02, 2.91, 7.216], [2.024, 4.434, 5.305], [-0.038, 5.757, 0.962], [-0.009, 7.084, 3.213], [2.072, 8.601, 3.143], [2.018, 10.051, 1.01], [-0.048, 5.766, 5.258], [-0.116, 7.199, 7.138], [2.069, 8.515, 7.204], [2.132, 10.172, 5.201], [4.144, 0.005, 0.986], [4.179, 1.415, 3.201], [6.071, 2.94, 3.143], [6.01, 4.211, 1.024], [4.113, 0.048, 5.224], [4.074, 1.539, 7.147], [6.118, 2.906, 7.216], [6.11, 4.318, 5.2], [4.112, 5.724, 0.943], [4.083, 6.968, 3.095], [6.071, 8.638, 3.089], [6.111, 9.93, 0.892], [4.113, 5.743, 5.261], [4.186, 7.088, 7.247], [6.069, 8.541, 7.244], [6.009, 10.045, 5.302]]}}, "second_layer": {"material": "Zn0.125Cd0.875S", "cell": "one special quasirandom structure of 32 atoms", "unstrained_a_by_Vegards_law_A": 5.801, "mean_strain_in_plane_percent": -0.79, "strain_along_growth_axis_percent": 0.79, "mean_tensile_stress_in_plane_GPa": -0.7, "mean_bond_lengths_A": {"Cd–S": 2.529, "Zn–S": 2.354}, "band_gap_eV": {"HSE06": 2.201, "HSE06 with spin–orbit coupling": 2.191}, "HSE06_valleys_above_conduction_edge_eV": {"Γ": [0.0], "L": [1.93, 1.92, 1.83, 1.82], "X": [2.21, 2.21, 2.12], "Δ": [2.31, 2.32, 2.25]}, "splitting_of_top_two_valence_bands_from_its_parents_under_this_strain_eV": 0.025, "small_cells_own_highest_level_above_the_valence_edge_eV": -0.0, "structure_before_relaxing": {"cell_A": [[8.139, 0.0, 0.0], [0.0, 11.51, 0.0], [0.0, 0.0, 8.243]], "symbols": ["Zn", "S", "Cd", "S", "Cd", "S", "Zn", "S", "Cd", "S", "Cd", "S", "Cd", "S", "Cd", "S", "Cd", "S", "Cd", "S", "Cd", "S", "Cd", "S", "Cd", "S", "Cd", "S", "Cd", "S", "Cd", "S"], "positions_A": [[0.0, 0.0, 1.03], [0.0, 1.439, 3.091], [2.035, 2.878, 3.091], [2.035, 4.316, 1.03], [0.0, 0.0, 5.152], [0.0, 1.439, 7.213], [2.035, 2.878, 7.213], [2.035, 4.316, 5.152], [0.0, 5.755, 1.03], [0.0, 7.194, 3.091], [2.035, 8.632, 3.091], [2.035, 10.071, 1.03], [0.0, 5.755, 5.152], [0.0, 7.194, 7.213], [2.035, 8.632, 7.213], [2.035, 10.071, 5.152], [4.069, 0.0, 1.03], [4.069, 1.439, 3.091], [6.104, 2.878, 3.091], [6.104, 4.316, 1.03], [4.069, 0.0, 5.152], [4.069, 1.439, 7.213], [6.104, 2.878, 7.213], [6.104, 4.316, 5.152], [4.069, 5.755, 1.03], [4.069, 7.194, 3.091], [6.104, 8.632, 3.091], [6.104, 10.071, 1.03], [4.069, 5.755, 5.152], [4.069, 7.194, 7.213], [6.104, 8.632, 7.213], [6.104, 10.071, 5.152]]}, "structure_after_relaxing": {"cell_A": [[8.139, 0.0, 0.0], [0.0, 11.51, 0.0], [0.0, 0.0, 8.269]], "symbols": ["Zn", "S", "Cd", "S", "Cd", "S", "Zn", "S", "Cd", "S", "Cd", "S", "Cd", "S", "Cd", "S", "Cd", "S", "Cd", "S", "Cd", "S", "Cd", "S", "Cd", "S", "Cd", "S", "Cd", "S", "Cd", "S"], "positions_A": [[0.027, 0.036, 1.008], [0.007, 1.321, 2.975], [2.003, 2.868, 3.086], [2.033, 4.193, 0.915], [0.019, 0.071, 5.194], [0.118, 1.427, 7.358], [2.008, 2.841, 7.264], [2.018, 4.154, 5.296], [0.03, 5.728, 1.014], [0.007, 7.151, 3.101], [2.018, 8.673, 3.07], [1.922, 10.173, 1.032], [0.026, 5.717, 5.186], [-0.002, 7.185, 7.233], [2.017, 8.683, 7.262], [2.031, 10.07, 5.165], [4.056, 0.036, 1.006], [4.067, 1.431, 3.1], [6.139, 2.847, 3.081], [6.101, 4.302, 1.032], [4.051, 0.054, 5.2], [3.952, 1.536, 7.241], [6.135, 2.834, 7.255], [6.107, 4.263, 5.169], [4.035, 5.736, 1.016], [4.064, 7.182, 3.097], [6.123, 8.683, 3.067], [6.226, 10.21, 1.019], [4.032, 5.719, 5.188], [4.069, 7.216, 7.24], [6.121, 8.692, 7.258], [6.107, 10.106, 5.169]]}}, "superlattice_before_relaxing": {"cell_A": [[8.139, 0.0, 0.0], [0.0, 11.51, 0.0], [0.0, 0.0, 33.091]], "symbols": ["In", "As", "In", "As", "In", "P", "Ga", "As", "In", "As", "In", "As", "Ga", "P", "In", "As", "In", "As", "Ga", "As", "Ga", "As", "Ga", "As", "Ga", "As", "In", "P", "Ga", "P", "Ga", "As", "In", "As", "In", "As", "In", "P", "Ga", "As", "In", "As", "In", "As", "Ga", "P", "In", "As", "In", "As", "Ga", "As", "Ga", "As", "Ga", "As", "Ga", "As", "In", "P", "Ga", "P", "Ga", "As", "Zn", "S", "Cd", "S", "Cd", "S", "Zn", "S", "Cd", "S", "Cd", "S", "Cd", "S", "Cd", "S", "Cd", "S", "Cd", "S", "Cd", "S", "Cd", "S", "Cd", "S", "Cd", "S", "Cd", "S", "Cd", "S", "Zn", "S", "Cd", "S", "Cd", "S", "Zn", "S", "Cd", "S", "Cd", "S", "Cd", "S", "Cd", "S", "Cd", "S", "Cd", "S", "Cd", "S", "Cd", "S", "Cd", "S", "Cd", "S", "Cd", "S", "Cd", "S"], "positions_A": [[8.055, 0.046, 0.938], [8.033, 1.527, 3.086], [2.07, 2.956, 3.136], [2.13, 4.326, 0.912], [8.101, 0.091, 5.252], [8.134, 1.648, 7.246], [2.02, 2.91, 7.216], [2.024, 4.434, 5.305], [8.101, 5.757, 0.962], [8.13, 7.084, 3.213], [2.072, 8.601, 3.143], [2.018, 10.051, 1.01], [8.091, 5.766, 5.258], [8.023, 7.199, 7.138], [2.069, 8.515, 7.204], [2.132, 10.172, 5.201], [4.144, 0.005, 0.986], [4.179, 1.415, 3.201], [6.071, 2.94, 3.143], [6.01, 4.211, 1.024], [4.113, 0.048, 5.224], [4.074, 1.539, 7.147], [6.118, 2.906, 7.216], [6.11, 4.318, 5.2], [4.112, 5.724, 0.943], [4.083, 6.968, 3.095], [6.071, 8.638, 3.089], [6.111, 9.93, 0.892], [4.113, 5.743, 5.261], [4.186, 7.088, 7.247], [6.069, 8.541, 7.244], [6.009, 10.045, 5.302], [8.055, 0.046, 9.215], [8.033, 1.527, 11.363], [2.07, 2.956, 11.413], [2.13, 4.326, 9.189], [8.101, 0.091, 13.529], [8.134, 1.648, 15.523], [2.02, 2.91, 15.493], [2.024, 4.434, 13.582], [8.101, 5.757, 9.239], [8.13, 7.084, 11.49], [2.072, 8.601, 11.42], [2.018, 10.051, 9.287], [8.091, 5.766, 13.535], [8.023, 7.199, 15.415], [2.069, 8.515, 15.481], [2.132, 10.172, 13.478], [4.144, 0.005, 9.263], [4.179, 1.415, 11.478], [6.071, 2.94, 11.42], [6.01, 4.211, 9.301], [4.113, 0.048, 13.501], [4.074, 1.539, 15.424], [6.118, 2.906, 15.493], [6.11, 4.318, 13.476], [4.112, 5.724, 9.22], [4.083, 6.968, 11.372], [6.071, 8.638, 11.366], [6.111, 9.93, 9.169], [4.113, 5.743, 13.538], [4.186, 7.088, 15.524], [6.069, 8.541, 15.521], [6.009, 10.045, 13.579], [0.027, 0.036, 17.562], [0.007, 1.321, 19.529], [2.003, 2.868, 19.64], [2.033, 4.193, 17.469], [0.019, 0.071, 21.748], [0.118, 1.427, 23.912], [2.008, 2.841, 23.818], [2.018, 4.154, 21.85], [0.03, 5.728, 17.568], [0.007, 7.151, 19.655], [2.018, 8.673, 19.624], [1.922, 10.173, 17.586], [0.026, 5.717, 21.74], [8.137, 7.185, 23.787], [2.017, 8.683, 23.816], [2.031, 10.07, 21.719], [4.056, 0.036, 17.56], [4.067, 1.431, 19.654], [6.139, 2.847, 19.635], [6.101, 4.302, 17.586], [4.051, 0.054, 21.754], [3.952, 1.536, 23.795], [6.135, 2.834, 23.809], [6.107, 4.263, 21.723], [4.035, 5.736, 17.57], [4.064, 7.182, 19.651], [6.123, 8.683, 19.621], [6.226, 10.21, 17.573], [4.032, 5.719, 21.742], [4.069, 7.216, 23.794], [6.121, 8.692, 23.812], [6.107, 10.106, 21.723], [0.027, 0.036, 25.83], [0.007, 1.321, 27.798], [2.003, 2.868, 27.909], [2.033, 4.193, 25.737], [0.019, 0.071, 30.017], [0.118, 1.427, 32.181], [2.008, 2.841, 32.087], [2.018, 4.154, 30.119], [0.03, 5.728, 25.837], [0.007, 7.151, 27.923], [2.018, 8.673, 27.893], [1.922, 10.173, 25.854], [0.026, 5.717, 30.009], [8.137, 7.185, 32.056], [2.017, 8.683, 32.084], [2.031, 10.07, 29.988], [4.056, 0.036, 25.828], [4.067, 1.431, 27.923], [6.139, 2.847, 27.903], [6.101, 4.302, 25.854], [4.051, 0.054, 30.023], [3.952, 1.536, 32.064], [6.135, 2.834, 32.078], [6.107, 4.263, 29.992], [4.035, 5.736, 25.838], [4.064, 7.182, 27.919], [6.123, 8.683, 27.89], [6.226, 10.21, 25.841], [4.032, 5.719, 30.011], [4.069, 7.216, 32.062], [6.121, 8.692, 32.08], [6.107, 10.106, 29.991]]}, "superlattice_after_relaxing": {"cell_A": [[8.139, 0.0, 0.0], [0.0, 11.51, 0.0], [0.0, 0.0, 33.091]], "symbols": ["In", "As", "In", "As", "In", "P", "Ga", "As", "In", "As", "In", "As", "Ga", "P", "In", "As", "In", "As", "Ga", "As", "Ga", "As", "Ga", "As", "Ga", "As", "In", "P", "Ga", "P", "Ga", "As", "In", "As", "In", "As", "In", "P", "Ga", "As", "In", "As", "In", "As", "Ga", "P", "In", "As", "In", "As", "Ga", "As", "Ga", "As", "Ga", "As", "Ga", "As", "In", "P", "Ga", "P", "Ga", "As", "Zn", "S", "Cd", "S", "Cd", "S", "Zn", "S", "Cd", "S", "Cd", "S", "Cd", "S", "Cd", "S", "Cd", "S", "Cd", "S", "Cd", "S", "Cd", "S", "Cd", "S", "Cd", "S", "Cd", "S", "Cd", "S", "Zn", "S", "Cd", "S", "Cd", "S", "Zn", "S", "Cd", "S", "Cd", "S", "Cd", "S", "Cd", "S", "Cd", "S", "Cd", "S", "Cd", "S", "Cd", "S", "Cd", "S", "Cd", "S", "Cd", "S", "Cd", "S"], "positions_A": [[8.109, 0.128, 1.047], [8.038, 1.693, 3.126], [2.068, 3.121, 3.182], [2.135, 4.305, 0.862], [8.093, 0.228, 5.279], [8.13, 1.775, 7.288], [2.009, 3.051, 7.263], [2.016, 4.588, 5.354], [8.155, 5.754, 1.117], [8.133, 7.248, 3.251], [2.075, 8.767, 3.168], [2.036, 10.124, 0.978], [8.086, 5.928, 5.301], [8.021, 7.349, 7.186], [2.064, 8.665, 7.252], [2.128, 10.315, 5.244], [4.094, 0.135, 1.104], [4.167, 1.584, 3.274], [6.068, 3.096, 3.23], [6.003, 4.328, 1.136], [4.111, 0.185, 5.276], [4.071, 1.683, 7.191], [6.122, 3.045, 7.282], [6.112, 4.467, 5.277], [4.055, 5.744, 1.091], [4.066, 7.111, 3.152], [6.057, 8.79, 3.127], [6.097, 10.156, 0.997], [4.109, 5.887, 5.315], [4.183, 7.24, 7.29], [6.07, 8.692, 7.302], [6.004, 10.179, 5.353], [8.061, 0.186, 9.274], [8.036, 1.686, 11.412], [2.079, 3.101, 11.484], [2.132, 4.458, 9.244], [8.105, 0.255, 13.577], [8.138, 1.612, 15.706], [1.979, 2.936, 15.569], [2.021, 4.537, 13.691], [8.109, 5.895, 9.275], [8.134, 7.211, 11.525], [2.081, 8.724, 11.482], [2.019, 10.182, 9.349], [8.098, 5.884, 13.562], [8.035, 7.302, 15.433], [2.032, 8.663, 15.458], [2.135, 10.35, 13.505], [4.137, 0.146, 9.303], [4.185, 1.562, 11.508], [6.071, 3.091, 11.469], [6.012, 4.36, 9.352], [4.12, 0.224, 13.544], [4.069, 1.629, 15.512], [6.158, 2.919, 15.516], [6.119, 4.426, 13.549], [4.109, 5.863, 9.244], [4.085, 7.081, 11.396], [6.07, 8.763, 11.411], [6.109, 10.074, 9.227], [4.112, 5.869, 13.561], [4.172, 7.298, 15.451], [6.107, 8.652, 15.467], [6.019, 10.214, 13.594], [-0.017, -0.007, 17.448], [-0.019, 1.16, 19.501], [1.992, 2.696, 19.613], [2.026, 4.202, 17.539], [0.009, -0.076, 21.721], [0.113, 1.296, 23.865], [2.011, 2.697, 23.769], [2.013, 4.002, 21.808], [-0.016, 5.758, 17.412], [-0.006, 7.001, 19.625], [2.004, 8.522, 19.586], [1.898, 10.073, 17.562], [0.015, 5.559, 21.7], [8.13, 7.031, 23.744], [2.012, 8.528, 23.762], [2.025, 9.927, 21.675], [4.084, -0.077, 17.456], [4.06, 1.262, 19.609], [6.12, 2.697, 19.538], [6.103, 4.186, 17.474], [4.044, -0.089, 21.726], [3.952, 1.393, 23.763], [6.128, 2.704, 23.74], [6.094, 4.108, 21.636], [4.075, 5.743, 17.423], [4.058, 7.041, 19.617], [6.118, 8.53, 19.564], [6.23, 9.981, 17.428], [4.024, 5.572, 21.703], [4.067, 7.062, 23.761], [6.116, 8.543, 23.748], [6.098, 9.959, 21.659], [0.027, -0.095, 25.772], [0.016, 1.17, 27.741], [2.016, 2.718, 27.837], [2.037, 4.055, 25.68], [0.031, -0.105, 29.945], [0.115, 1.466, 31.97], [2.059, 2.828, 32.008], [2.044, 4.061, 30.004], [0.026, 5.581, 25.803], [0.014, 7.016, 27.88], [2.024, 8.539, 27.82], [1.921, 10.037, 25.789], [0.029, 5.591, 29.974], [8.115, 7.065, 32.038], [2.064, 8.512, 32.064], [2.045, 9.888, 29.943], [4.061, -0.105, 25.799], [4.071, 1.267, 27.91], [6.141, 2.689, 27.85], [6.099, 4.15, 25.803], [4.061, -0.121, 30.013], [3.971, 1.442, 32.018], [6.103, 2.869, 32.095], [6.114, 4.144, 29.911], [4.041, 5.598, 25.823], [4.074, 7.054, 27.901], [6.135, 8.551, 27.828], [6.231, 10.068, 25.777], [4.06, 5.603, 30.002], [4.112, 6.985, 32.172], [6.093, 8.609, 32.122], [6.115, 9.931, 29.956]]}, "run_times": ["r²SCAN+rVV10 relaxation of a strained layer in VASP, 2 runs (32 atoms): 1,825 to 2,018 s each on 16 vCPUs (AMD EPYC, Intel Xeon).", "r²SCAN and HSE06 levels of a strained layer in VASP, 2 runs (32 atoms): 1,375 to 2,075 s each on 16 vCPUs (AMD EPYC).", "r²SCAN levels of a strained layer, without and with spin–orbit coupling, in VASP, 2 runs (32 atoms): 788 to 1,005 s each on 16 vCPUs (AMD EPYC).", "r²SCAN relaxation of the superlattice in VASP, 2 runs (128 atoms): 4,982 to 7,516 s each on 60 vCPUs (AMD EPYC)."]}